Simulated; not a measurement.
{"formula": "LuFe6Sn6", "space_group": "P6/mmm", "property": "relaxed structure and formation energy", "method": {"name": "r²SCAN", "program": "dft", "known_error": "On magnetic metals in our tests, it missed measured formation enthalpies by 0.08 eV per atom and volumes by 2% on average. Its competing phases and elements may have used one too. Put on one zero, their energies agreed within 0.13 meV per atom in nine of ten, but about one magnetic run in fifty ended in another state."}, "notes": ["A learned potential took the relaxation's first steps, and DFT finished it. No distortion of lower symmetry was looked for, except any that an order of spins or orbitals brings, so the crystal may be unstable against one.", "The values with spin–orbit coupling rest on a further run, with no atom moved and the spins started along c. All the others leave it out.", "The hull is built from a list of measured and predicted phases of these elements, in the same method. Most of those were relaxed by a learned potential and then loosely by DFT, which in a few left the potential's cell as it was.", "In our tests the cohesive energies of 22 transition metals missed by 0.4 eV per atom on average, and a compound carries its elements' errors in proportion.", "The states at the Fermi level are averaged over about 0.1 eV.", "A label such as Sn1 counts that element's sites, in the structure's order.", "Our list of phases has no other structure of this formula, so none was compared.", "r²SCAN puts the magnetic metals Cr, Fe and Co too low in energy beside many of their compounds, so one that has been made can seem unstable, most of all where that element is among its competing phases. In our tests, the formation energies of CoSb, Co₂P, Zr₂Co, HfCo₂, FeGe, FeSi and Cr₃Si lay about 0.1 to 0.2 eV per atom above measured ones, but those of Pt's alloys with Cr or Fe (CrPt₃, FePt, FePt₃ and Fe₃Pt) lay about as far below. r²SCAN puts grey tin, the reference for Sn, about 0.1 eV per atom too far below white tin, the metal (against the real difference in Mehl et al., arXiv:2010.07168). So a metal's formation energy can be about 0.1 eV too high for each Sn atom, as our fit to measured intermetallics also finds, with a wide scatter. That changes its energy above the hull only where elemental Sn is a competing phase.", "r²SCAN can give a metal moments that are too large, or that the real one lacks, and can choose the wrong order."], "values": {"formation_energy_eV_per_atom": -0.058, "energy_above_hull_meV_per_atom": 59, "cohesive_energy_eV_per_atom": 4.05, "band_gap_eV": 0.0, "states_at_fermi_level_per_eV_per_atom": 0.42, "unenhanced_sommerfeld_coefficient_mJ_per_K2_per_mol_of_atoms": 0.98, "density_g_per_cm3": 9.01, "volume_Å3_per_atom": 17.32, "magnetic_order": "antiferromagnetic", "kind_of_order_is_decided_in_this_method": true, "net_moment_μB_per_formula_unit": 0.0, "formation_energy_with_spin_orbit_eV_per_atom": -0.056, "band_gap_with_spin_orbit_eV": 0.0, "states_at_fermi_level_with_spin_orbit_per_eV_per_atom": 0.42, "dimensions_of_bonding": 3, "is_polar": false, "nearest_neighbours_Å": {"Fe–Fe": 2.7, "Fe–Sn": 2.7, "Lu–Sn": 2.99}, "neighbours": {"Lu": "8 Sn (2 at 2.99 and 6 at 3.11 Å) and 12 Fe at 3.48 Å", "Fe": "4 Fe at 2.70 Å, 6 Sn (2 at 2.70, 2 at 2.75 and 2 at 2.81 Å) and 2 Lu at 3.48 Å [distorted icosahedron]", "Sn1": "6 Fe at 2.70 Å, 3 Lu at 3.11 Å and 3 Sn at 3.11 Å", "Sn2": "6 Fe at 2.75 Å and 9 Sn (3 at 3.11 and 6 at 3.45 Å)", "Sn3": "6 Fe at 2.81 Å, 7 Sn (1 at 2.95 and 6 at 3.45 Å) and 1 Lu at 2.99 Å"}, "lowest_mixture_of_other_formulas": [{"formula": "Fe", "share_of_atoms": 0.462}, {"formula": "Sn", "share_of_atoms": 0.308}, {"formula": "LuSn2", "space_group": "Cmcm", "share_of_atoms": 0.231, "formation_energy_eV_per_atom": -0.507, "structure_is_from": "the Materials Project"}], "energy_above_that_mixture_meV_per_atom": 59}, "structure": {"cell": {"a": 5.395, "c": 8.932}, "sites": [["Lu", "1a", 0, 0, 0], ["Fe", "6i", 0.5, 0, 0.2468], ["Sn", "2c", "1/3", "2/3", 0], ["Sn", "2d", "1/3", "2/3", 0.5], ["Sn", "2e", 0, 0, 0.3347]], "relaxed_in": "r²SCAN", "before_relaxation": {"source": "a calculated one from the Materials Project", "space_group": "P6/mmm", "cell": {"a": 5.412, "c": 8.938}, "sites": [["Lu", "1a", 0, 0, 0], ["Fe", "6i", 0.5, 0, 0.2447], ["Sn", "2c", "1/3", "2/3", 0], ["Sn", "2d", "1/3", "2/3", 0.5], ["Sn", "2e", 0, 0, 0.3364]]}}, "notes_on_the_results": {"notes": ["The formation energy is relative to hcp Lu (ferromagnetic in r²SCAN, unlike the real metal; the moments lower it by about 25 meV per atom), ferromagnetic bcc Fe and grey Sn.", "The relaxed crystal is itself among the listed phases, one from the Materials Project, and the Materials Project or the COD lists a sample in its space group."]}, "run_times": {"relaxation_and_ground_state": ["r²SCAN single point, 11 runs (13 atoms): from 9 s (75 k-points, spin-polarised) to 2.4 min (320 k-points, spin-polarised, light settings) on 4 vCPUs, summing to 11 min.", "r²SCAN single point, 9 runs (spin-polarised, light settings): from 13 s (13 atoms, 384 k-points) to 72 s (26 atoms, 256 k-points) on 16 vCPUs, summing to 4.9 min.", "r²SCAN relaxation, 3 runs (13 atoms, 245 k-points, spin-polarised): from 54 s (5 steps) to 72 s (6 steps) on 4 vCPUs, summing to 3.2 min.", "r²SCAN single point with band energies (13 atoms, 486 k-points, bands at 95 k-points, spin-polarised): 4.0 min on 4 vCPUs (Intel Xeon Platinum 8259CL).", "r²SCAN single point with density of states (13 atoms, 108 k-points, 864-point k-mesh for the density of states, spin-polarised): 17 s on 16 vCPUs (AMD EPYC).", "r²SCAN+SOC single point with density of states (13 atoms, 108 k-points, 864-point k-mesh for the density of states): 3.6 min on 16 vCPUs (AMD EPYC).", "Together these used 3.6 vCPU-hours."]}}